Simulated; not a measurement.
{"formula": "Ca3Mn2Si3O12", "space_group": "I4_1/a", "property": "band gap", "method": {"name": "HSE06, without phonons or spin–orbit coupling", "program": "dft", "known_error": "In our tests on 44 magnetic insulators of 3d metals, HSE06 missed the measured gap, mostly an edge of absorption, by 0.7 eV on average, and was usually too wide."}, "notes": ["Excitations within a partly filled d shell can absorb light far below this gap.", "The remaining notes are on the crystal's structure and ground state.", "r²SCAN+U can choose the wrong magnetic order, or give one to a crystal that really has none.", "With a U, an order of the d orbitals can distort a crystal far more than it really does."], "structure": {"origin_choice": 2, "cell": {"a": 12.058, "c": 12.099}, "sites": [["Ca", "8e", 0, 0.25, 0.3726], ["Ca", "16f", 0.1251, 0.0025, 0.7502], ["Mn", "8c", 0, 0, 0], ["Mn", "8d", 0, 0, 0.5], ["Si", "4a", 0, 0.25, 0.125], ["Si", "4b", 0, 0.25, 0.625], ["Si", "16f", 0.1251, 0.4959, 0.7588], ["O", "16f", 0.0377, 0.4478, 0.8534], ["O", "16f", 0.0411, 0.0469, 0.3337], ["O", "16f", 0.0447, 0.1528, 0.0407], ["O", "16f", 0.0501, 0.3434, 0.5386], ["O", "16f", 0.1472, 0.0424, 0.5418], ["O", "16f", 0.1658, 0.4638, 0.0583]], "relaxed_in": "r²SCAN+U (U = 1.7 eV on Mn)", "starting_structure": "a calculated one from the Materials Project"}, "values": {"band_gap_eV": 2.97, "gap_type": "direct", "valence_top_at": "Γ", "conduction_bottom_at": "Γ", "least_direct_gap_eV": 2.97, "sizes_of_the_largest_moments_within_atomic_spheres_μB": {"Mn": 3.36}}, "ground_state": {"method": "r²SCAN+U", "program": "dft", "energy_above_hull_meV_per_atom": 5, "band_gap_eV": 1.42, "magnetic_order": "antiferromagnetic"}, "notes_on_the_results": {"notes": ["The remaining notes are on the crystal's structure and ground state.", "The crystal's relaxation began in space group Ia-3d with 80 atoms in the primitive cell, and didn't keep that symmetry."]}, "run_times": {"this_property": ["HSE06 single point with band energies (80 atoms, 4 k-points, bands at 4 k-points, spin-polarised): 89 s on 32 vCPUs (AMD EPYC)."]}}